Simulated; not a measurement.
{"formula": "ZrCo2", "space_group": "Fd-3m", "property": "surface energy and work function", "of": {"face": "(1 1 1)", "terminations": ["half a plane of Zr, with Co at 0.50 Å beneath it as cut", "half a plane of Zr, with 3 Co at 1.50 Å beneath it as cut"]}, "method": {"name": "r²SCAN on a slab", "program": "dft", "known_error": "In our r²SCAN tests on four faces of Fe and Ni, work functions were 0.25 to 1.0 eV too low, and Fe's mean surface energy matched measurement; other magnets' are untested."}, "notes": ["The slab was started in the crystal's magnetic order, and no other was tried at the face.", "The surface stress is rough: in our test on one face of a metal, it went from 0.8 to 1.9 N/m with the mesh and the thickness.", "The moments are sizes, for each element's outermost atoms, however deep those lie. Each is within a sphere whose radius is about 0.4 of its atom's shortest bond, so a change in that bond at the face changes the value by that alone.", "The cut leaves half of one plane on each side, and a face that ends in a whole plane can have very different values.", "The cut breaks 43.1 Zr–Co (2.88 Å), 14.4 Co–Co (2.46 Å) and 9.6 Zr–Zr (3.01 Å) bonds per nm², for the two new faces together.", "The slab's two sides differ, so its energy and stress are their means, and any pair of numbers is in the order of the terminations.", "The slab is bare and stoichiometric. A learned potential (PET-OMat) chose its cut and starting positions, from which r²SCAN relaxed it, with its middle held. A reconstruction may have been missed, and no other thickness was tried.", "The remaining notes are on the crystal's structure and ground state.", "r²SCAN puts the magnetic metals Cr, Fe and Co too low in energy beside many of their compounds, so one that has been made can seem unstable, most of all where that element is among its competing phases.", "r²SCAN can give a metal moments that are too large, or that the real one lacks, and can choose the wrong order."], "values": {"mean_surface_energy_J_per_m2": 2.43, "work_function_eV": [3.96, 3.28], "mean_tensile_surface_stress_averaged_over_directions_N_per_m": 3.0, "outer_atoms_move_out_from_slab_middle_A": [{"Zr": -0.24}, {"Zr": -0.12}], "moment_within_spheres_of_topmost_atoms_μB": [{"Zr": 0.31, "Co": {"least": 1.18, "greatest": 1.85}}, {"Zr": 0.6, "Co": 1.6}], "their_moment_within_spheres_in_the_crystal_μB": [{"Zr": 0.35, "Co": 1.39}, {"Zr": 0.35, "Co": 1.39}]}, "structure": {"origin_choice": 2, "cell": {"a": 6.946}, "sites": [["Zr", "8a", 0.125, 0.125, 0.125], ["Co", "16d", 0.5, 0.5, 0.5]], "relaxed_in": "r²SCAN", "starting_structure": "a measured one from the Crystallography Open Database", "slab": {"atoms": 36, "thickness_A": 12.0, "surface_cell": {"a": 4.91, "b": 8.51, "gamma": 90.0}}}, "ground_state": {"method": "r²SCAN", "program": "dft", "energy_above_hull_meV_per_atom": 34, "magnetic_order": "ferromagnetic"}, "notes_on_the_results": {"notes": ["Another cut of this face gives 2.5 J/m², as the mean of its two sides."]}, "run_times": {"this_property": ["The learned potential PET-OMat, first guess at the structure, which DFT may not use (6 atoms): 8 s on 4 vCPUs (AMD EPYC).", "The learned potential PET-OMat, screening and relaxations of candidate slabs, 3 runs (at most 96 atoms): from 42 s (1 face) to 95 s (7 faces) on 16 vCPUs, summing to 3.0 min.", "r²SCAN relaxation in a fixed cell, 7 runs (spin-polarised, cell with vacuum): from 52 s (18 atoms, 64 k-points, 4 steps) to 9.7 min (60 atoms, 24 k-points, 7 steps) on 16 vCPUs (AMD EPYC), summing to 31 min.", "r²SCAN single point, 10 runs (spin-polarised): from 32 s (18 atoms, 121 k-points, cell with vacuum) to 7.4 min (60 atoms, 44 k-points, cell with vacuum) on 16 vCPUs (AMD EPYC), summing to 25 min.", "r²SCAN single point, 3 runs (6 atoms, spin-polarised): from 95 s (2,057 k-points) to 3.8 min (2,376 k-points) on 4 vCPUs (AMD EPYC), summing to 7.4 min.", "Together these used 16 vCPU-hours.", "These runs were for 7 cuts of its faces together."]}}